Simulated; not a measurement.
{"formula": "Zr3GaC", "space_group": "Cmcm", "property": "surface energy and work function", "of": {"face": "(0 1 0)", "terminations": ["2 Zr, with Zr at 0.90 Å beneath it as cut", "2 Ga, with 2 Zr at 1.40 Å beneath it as cut"]}, "method": {"name": "r²SCAN on a slab", "program": "dft", "known_error": "In our r²SCAN tests, work functions were 0.2 eV too low on average and up to 0.7 (37 faces of 16 crystals), and five elements' mean surface energies within 21% of measurement; compounds' are untested."}, "notes": ["The surface stress is rough: in our test on one face of a metal, it went from 0.8 to 1.9 N/m with the mesh and the thickness.", "The cut breaks 29.1 Zr–Ga (2.85 to 3.48 Å) and 12.9 Zr–Zr (3.40 Å) bonds per nm², for the two new faces together.", "The slab's two sides differ, so its energy and stress are their means, and any pair of numbers is in the order of the terminations.", "The slab is bare and stoichiometric. A learned potential (PET-OMat) chose its cut and starting positions, from which r²SCAN relaxed it, with its middle held. A reconstruction may have been missed, and no other thickness was tried."], "values": {"mean_surface_energy_J_per_m2": 2.01, "work_function_eV": [3.6, 4.38], "mean_tensile_surface_stress_averaged_over_directions_N_per_m": 1.0, "outer_atoms_move_out_from_slab_middle_A": [{"Zr": -0.1}, {"Ga": -0.22}]}, "structure": {"cell": {"a": 3.424, "b": 11.528, "c": 9.026}, "sites": [["Zr", "4c", 0, 0.0501, 0.25], ["Zr", "8f", 0, 0.3718, 0.0472], ["Ga", "4c", 0, 0.7479, 0.25], ["C", "4a", 0, 0, 0]], "relaxed_in": "r²SCAN", "starting_structure": "a calculated one from the Alexandria database", "slab": {"atoms": 30, "thickness_A": 17.3, "surface_cell": {"a": 3.42, "b": 9.03, "gamma": 90.0}}}, "ground_state": {"method": "r²SCAN", "program": "dft", "energy_above_hull_meV_per_atom": 0, "magnetic_order": "none"}, "notes_on_the_results": {"notes": ["Another cut of this face gives 1.9 J/m²."]}, "run_times": {"this_property": ["The learned potential PET-OMat, first guess at the structure, which DFT may not use (10 atoms): 7 s on 4 vCPUs (AMD EPYC).", "The learned potential PET-OMat, screening and relaxations of candidate slabs, 3 runs (at most 112 atoms): from 36 s (1 face) to 2.3 min (14 faces) on 16 vCPUs, summing to 3.6 min.", "r²SCAN relaxation in a fixed cell (30 atoms, 33 k-points, cell with vacuum, 5 steps): 2.9 min on 4 vCPUs (Intel Xeon Platinum 8488C).", "r²SCAN relaxation in a fixed cell, 2 runs (30 atoms, 44 k-points, cell with vacuum): 35 s (4 steps) and 77 s (6 steps) on 16 vCPUs.", "r²SCAN single point, 2 runs (30 atoms, cell with vacuum): 27 s (64 k-points) and 44 s (96 k-points) on 16 vCPUs (AMD EPYC).", "r²SCAN single point, 4 runs: from 44 s (10 atoms, 1,152 k-points) to 2.1 min (30 atoms, 96 k-points, cell with vacuum) on 4 vCPUs, summing to 5.0 min.", "r²SCAN relaxation in a fixed cell (20 atoms, 66 k-points, cell with vacuum, 5 steps): 51 s on 16 vCPUs (Intel Xeon).", "r²SCAN single point (20 atoms, 144 k-points, cell with vacuum): 50 s on 16 vCPUs (Intel Xeon).", "Together these used 2.8 vCPU-hours.", "These runs were for 4 cuts of its faces together."]}}